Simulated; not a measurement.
{"title": "GaCl₃(g) → GaCl₂* + Cl*, at the two atoms of one dimer (bare Ge and bare Ge) on otherwise H-covered Si(001)-2×1", "sort": "dissociative adsorption", "process": "epitaxy on Si from the vapour, or its doping, pretreatment or contamination", "equation": "GaCl₃(g) → GaCl₂* + Cl*", "surface": "H-covered Si(001)-2×1: rows of dimers, eight to a cell. Each dangling bond bears H, except at the reacting site. The site is the two atoms of one dimer (Ge and Ge), which are bare. What it costs to uncover a site isn't counted. In the equation, * marks a group on the surface.", "molecules": ["gallium trichloride"], "series": [{"series": "dissociative adsorption, as the reaction changes (crystal: Si; face: (001)-2×1; cover of the other sites: H; at the two atoms of one dimer (bare Ge and bare Ge))", "what_changes": "the reaction", "here": "GaCl₃(g) → GaCl₂* + Cl*"}, {"series": "dissociative adsorption, as the site's atoms change (reaction: GaCl₃(g) → GaCl₂* + Cl*; crystal: Si; face: (001)-2×1; cover of the other sites: H; site: the two atoms of one dimer)", "what_changes": "the site's atoms", "here": "at the two atoms of one dimer (bare Ge and bare Ge)"}, {"series": "dissociative adsorption, as the site changes (reaction: GaCl₃(g) → GaCl₂* + Cl*; crystal: Si; face: (001)-2×1; cover of the other sites: H; site's atoms: Ge and Ge)", "what_changes": "the site", "here": "at the two atoms of one dimer (bare Ge and bare Ge)"}], "method": {"slab": "The slab has 7 atomic layers, and was built at the bulk's r²SCAN+rVV10 lattice constants. Its lowest two layers are held, as is the underside's ending of H. The top's reconstruction and cover were chosen, and weren't tested against others. For this record DFT relaxed all but the 64 held atoms of the slab's 158 (Ge₂Si₁₁₀H₄₆), in a periodic cell of 15.37 by 15.37 Å at 90° (2.36 nm²) that is 27.5 Å high.", "dft": "Plane-wave PAW DFT in our DFT code, with a cutoff of 510 eV (around which the plane waves fade out), the single k-point (0.25, 0.25), Gaussian smearing of 0.02 eV and a dipole correction. Each gas is one molecule in a box, at the same cutoff. Structures were converged on r²SCAN+rVV10's own forces, to 0.03 eV/Å unless a doubt says otherwise, by our optimiser, in which a learned potential only chooses the next point. Each energy is then a single point with a search for lower electronic states, magnetic ones included. The values in HSE06-D3(BJ), rev-vdW-DF2, RPBE and ωB97M-V are such single points on r²SCAN+rVV10's structures, and not those methods' own minima or saddles. RPBE has no dispersion term, so can put a state that dispersion binds, as it does a large adsorbed molecule, far too high.", "search": "Paths were searched with the potential PET-MAD (PET-MAD-S 1.6, learned from r²SCAN without spin), with D3(BJ) added. From 2 choices of reacting atoms it relaxed 107 poses with the bonds half made, tried to climb from 13 of them to saddles, and drove the bonds from 10 other starts, and found 5 paths, repeats included. 2 of the lowest paths were then tried in DFT. The record gives one that runs downhill from the gas if there is one, and otherwise the lowest, preferring those without side reactions. A lower path, or another reaction altogether, may exist. Any barrier between the gas and the path's start wasn't searched for in DFT.", "warnings": "The optimiser's points go through the program's interface for dynamics, which can warn of a trajectory's energy whenever the search jumps to an unrelated structure. A real change of electronic state at a given structure shows against its single point, and is then listed as a doubt."}, "known_errors": ["This sort of step missed our check against measurements. Against 3 measured activation energies of hydrides' and HCl's sticking on Si(001) and Ge(001), with zero-point terms added and the lowest of our mechanisms for each, r²SCAN+rVV10 was off by 0.33 eV on average (98% of their mean size), and too low in each. On the same structures the error was 0.26 eV (77%) in HSE06-D3(BJ), 0.21 eV (62%) in rev-vdW-DF2, 0.19 eV (57%) in RPBE. An apparent activation energy of sticking is only a rough measure of the saddle's energy from the gas.", "In 94 random steps of this kind, a second search with two to four times the tries found a path more than 0.1 eV lower, or one with no barrier, in 6, where barriers averaged 1.0 eV. Six slower ones hadn't ended, and neither search can find a mechanism that wasn't among its routes.", "On our structures, mostly of non-metals, VASP's single points repeated 133 of r²SCAN+rVV10's barriers to 0.008 eV on average (1% of their mean size), and 159 reaction energies to 0.012 eV (1%). A finer k-mesh moved such values by under 0.01 eV on average (under 1%), and by 0.17 eV at most.", "Energies are electronic ones, extrapolated to no smearing, with no zero-point, thermal or entropy terms and no spin–orbit coupling. They hold for this slab and coverage, and the slab's size wasn't varied for this case."], "reacting_bonds": {"site_and_mechanism": "GaCl₂ goes to a surface Ge atom and Cl to the other", "bonds_to_form": ["Ga159–Ge12", "Cl160–Ge11"], "bonds_to_break": ["Ga159–Cl160"]}, "outcome": "No saddle was found, and the barrier is unknown. The path's start and end are nearly one structure, at -2.24 eV from the reactants apart, and the way there wasn't calculated.", "values": [{"quantity": "barrier", "definition": "No saddle was found, in r²SCAN+rVV10. The other methods didn't test that.", "eV": null}, {"quantity": "reaction energy", "definition": "The energy of the path's end less that of the reactants apart. It's negative where the step releases energy. The product is the minimum in which this path ends, and may not be the lowest.", "eV": null, "withheld_because": ["The path's end isn't the equation's product, since Ga159–Cl160 formed again as it relaxed."]}, {"quantity": "reaction energy to the lowest product found", "definition": "The same equation's energy, to the lowest product of a separate search over sites and conformers, which a learned potential proposed and DFT relaxed. No path to that product was calculated. This case's series take this value. Its route or site, before it relaxed: GaCl₂ goes to a surface Ge atom and Cl to the other. In it Ge11 is bonded to Si23, Ga159, Si27 and Ge12; Ge12 is bonded to Cl160, Si28, Si24 and Ge11; Ga159 is bonded to Cl162, Cl161 and Ge11; Cl160 is bonded to Ge12.", "eV": {"r²SCAN+rVV10": -2.17, "HSE06-D3(BJ)": -2.36, "rev-vdW-DF2": -1.95, "RPBE": -1.29, "ωB97M-V": -2.29}, "agreement": "The slab's 4 methods with dispersion agree on the sign, and span 0.41 eV, or 19% of r²SCAN+rVV10's value. RPBE, without dispersion, has the same sign as r²SCAN+rVV10."}], "states": {"about": "All of these are r²SCAN+rVV10's, unless a key names another method. An atom's number is its place in the cell, and a bonded neighbour is any atom within about 1.3 times the sum of the covalent radii, which at a saddle can be a mere contact. Bader's charges are left out where their basins were doubtful, and on a slab with covalent bonds between like atoms, where their signs can mislead. Löwdin's are on another scale, and are too positive by the electrons that their orbitals miss, as their mean shows. A slab's gap and edges are those of the whole thin slab at its k-points, surface states and underside included, so they aren't the material's own. Those points omit Γ, so they can overstate even the slab's gap, and serve only to compare states. Where a molecule has no bound empty level, its LUMO is a state of its box. The dipole is the whole cell's, and is positive where its positive end is on top.", "in_order": [{"state": "the surface before the step", "is": "a minimum", "bonded_neighbours_Å": {"Ge11": "Si23 2.38, Si27 2.38, Ge12 2.48", "Ge12": "Si24 2.47, Si28 2.47, Ge11 2.48"}, "loewdin_charges_e": {"Ge11": 0.19, "Ge12": -0.16, "mean of all atoms": 0.04}, "gap_eV": {"r²SCAN+rVV10": 1.22, "HSE06-D3(BJ)": 1.64}, "band_edges_from_the_vacuum_eV": {"r²SCAN+rVV10": {"highest_filled": -5.28, "lowest_empty": -4.06}, "HSE06-D3(BJ)": {"highest_filled": -5.48, "lowest_empty": -3.83}}, "dipole_e_Å": 0.16}, {"state": "the arriving gas", "is": "a molecule of GaCl₃", "lengths_Å": {"Ga159–Cl160": 2.1}, "bonded_neighbours_Å": {"Ga159": "Cl160 2.10, Cl161 2.10, Cl162 2.10", "Cl160": "Ga159 2.10"}, "loewdin_charges_e": {"Ga159": 0.85, "Cl160": -0.21, "mean of all atoms": 0.05}, "homo_lumo_gap_eV": {"r²SCAN+rVV10": 5.66, "HSE06-D3(BJ)": 6.6}}, {"state": "the path's end", "is": "a minimum", "lengths_Å": {"Ga159–Ge12": 2.43, "Cl160–Ge11": 2.3, "Ga159–Cl160": 2.58}, "bonded_neighbours_Å": {"Ge11": "Cl160 2.30, Si23 2.38, Si27 2.38, Ge12 2.48", "Ge12": "Si24 2.39, Si28 2.39, Ga159 2.43, Ge11 2.48", "Ga159": "Cl161 2.15, Cl162 2.15, Cl160 2.58, Ge12 2.43", "Cl160": "Ge11 2.30, Ga159 2.58"}, "loewdin_charges_e": {"Ge11": 0.24, "Ge12": -0.13, "Ga159": 0.56, "Cl160": -0.17, "mean of all atoms": 0.04}, "gap_eV": {"r²SCAN+rVV10": 1.99, "HSE06-D3(BJ)": 2.44}, "dipole_e_Å": -0.55}]}, "structures": {"about": "Positions in Å of the reacting groups and the atoms that hold them, with the vacuum along +z. The slab is periodic in its plane, so two bonded atoms may be printed a cell apart. The minima and saddles are r²SCAN+rVV10's.", "the path's end": "Ge11 8.45 7.69 14.82; Ge12 10.93 7.69 15.03; Si23 7.77 5.68 13.75; Si24 11.45 5.72 13.78; Si27 7.77 9.70 13.75; Si28 11.45 9.66 13.78; Ga159 10.59 7.69 17.43; Cl160 8.03 7.68 17.08; Cl161 10.82 5.88 18.57; Cl162 10.80 9.50 18.56"}, "run_times": ["relaxations with the learned potential PET-MAD and D3(BJ) (158 atoms): 49 s on 8 vCPUs (AMD EPYC).", "search for the step's paths with the learned potential PET-MAD and D3(BJ) (162 atoms): 2,432 s on 16 vCPUs (AMD EPYC).", "r²SCAN+rVV10 relaxation in our DFT code, with the learned potential PET-MAD choosing the steps, 5 runs (158 to 162 atoms): 65 to 142 s each on 16 vCPUs (AMD EPYC).", "r²SCAN+rVV10 single point in our DFT code, with a search for lower electronic states, 6 runs (158 to 162 atoms): 97 to 169 s each on 16 vCPUs (AMD EPYC).", "r²SCAN+rVV10 relaxation of a molecule in our DFT code, with the learned potential PET-MAD choosing the steps (4 atoms): 15 s on 8 vCPUs (AMD EPYC).", "r²SCAN+rVV10 single point of a molecule in our DFT code, with a search for lower electronic states (4 atoms): 17 s on 8 vCPUs (AMD EPYC).", "r²SCAN+rVV10 search for saddles and their ends in our DFT code, with the learned potential PET-MAD choosing the steps (162 atoms): 2,651 s on 16 vCPUs (AMD EPYC).", "rev-vdW-DF2 single point of a molecule in our DFT code, with a search for lower electronic states (4 atoms): 13 s on 8 vCPUs (AMD EPYC).", "RPBE single point of a molecule in our DFT code, with a search for lower electronic states (4 atoms): 8 s on 8 vCPUs (AMD EPYC).", "HSE06-D3(BJ) single point of a molecule in our DFT code, with a search for lower electronic states (4 atoms): 15 s on 8 vCPUs (AMD EPYC).", "ωB97M-V single point of a molecule in our DFT code, with a search for lower electronic states (4 atoms): 29 s on 8 vCPUs (AMD EPYC).", "rev-vdW-DF2 single point in our DFT code, with a search for lower electronic states, 3 runs (158 to 162 atoms): 64 to 176 s each on 16 vCPUs (AMD EPYC).", "RPBE single point in our DFT code, with a search for lower electronic states, 3 runs (158 to 162 atoms): 51 to 102 s each on 16 vCPUs (AMD EPYC).", "HSE06-D3(BJ) single point in our DFT code, with a search for lower electronic states, 2 runs (158 to 162 atoms): 24 to 27 s each on one H200.", "ωB97M-V single point in our DFT code, with a search for lower electronic states, 2 runs (158 to 162 atoms): 71 to 78 s each on one H200.", "r²SCAN+rVV10 force constants by finite differences in our DFT code, 2 runs (158 to 162 atoms): 391 to 674 s each on 16 vCPUs (AMD EPYC).", "r²SCAN+rVV10 force constants by finite differences in our DFT code (4 atoms): 50 s on 8 vCPUs (AMD EPYC).", "search for the lowest product with the learned potential PET-MAD and D3(BJ) (162 atoms): 344 s on 16 vCPUs (AMD EPYC).", "HSE06-D3(BJ) single point in our DFT code, with a search for lower electronic states (162 atoms): 1,085 s on 16 vCPUs (AMD EPYC).", "a run of our DFT code that needed more memory (162 atoms): 1,220 s on 16 vCPUs (AMD EPYC).", "ωB97M-V single point in our DFT code, with a search for lower electronic states (162 atoms): 1,819 s on 32 vCPUs (AMD EPYC)."]}